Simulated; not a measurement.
{"formula": "YAlTiO5", "space_group": "Pbam", "property": "refractive index and optical absorption", "method": {"name": "r²SCAN by independent particles, moved to HSE06's gap, without excitons, local fields, phonons or spin–orbit coupling", "program": "dft", "known_error": "In our tests on 54 crystals with direct gaps over 1.2 eV, it missed the refractive index measured below the gap by 3% on average, while Abbe numbers were about a quarter too high, and absorption near the edge was often only half the measured."}, "notes": ["The onsets share the error of HSE06's gap. In our tests on 35 oxides of early transition metals to which it gave over 4 eV, HSE06's gap was always wider than the measured one, mostly an edge of absorption, by 1.0 eV on average.", "The remaining notes are on the crystal's structure and ground state.", "In a wide-gap oxide of Ti, V, Nb, Ta, Mo or W, the gap in r²SCAN is typically 0 to 15% below the measured edge of absorption, by our tests."], "values": {"refractive_index_at_long_wavelengths": 1.99, "electronic_permittivity": 3.95, "refractive_index_at_589_nm": 2.03, "refractive_index_at_589_nm_by_polarisation": {"along a": 2.0, "along b": 2.05, "along c": 2.03}, "birefringence_at_long_wavelengths": 0.05, "birefringence_at_589_nm": 0.057, "abbe_number": 38, "onset_of_direct_absorption_at_1_per_μm_eV": 5.47, "onset_above_band_gap_eV": 0.26, "onset_of_direct_absorption_at_10_per_μm_eV": 5.71, "direct_absorption_at_589_nm_per_μm": 0, "efficiency_of_an_ideal_solar_cell_0.5_μm_thick_by_direct_absorption_percent": 0.0}, "structure": {"cell": {"a": 7.351, "b": 8.407, "c": 5.659}, "sites": [["Y", "4g", 0.1411, 0.3296, 0], ["Al", "4e", 0, 0, 0.243], ["Ti", "4h", 0.1236, 0.6464, 0.5], ["O", "4f", 0, 0.5, 0.2775], ["O", "4g", 0.1599, 0.0583, 0], ["O", "4h", 0.1496, 0.0723, 0.5], ["O", "8i", 0.1084, 0.7945, 0.2511]], "relaxed_in": "r²SCAN", "starting_structure": "a guess, made by putting other elements into another crystal's structure, and relaxing or resizing it with learned potentials"}, "ground_state": {"method": "r²SCAN", "program": "dft", "energy_above_hull_meV_per_atom": 0, "magnetic_order": "none"}, "notes_on_the_results": {"notes": ["Every transition is moved up by 1.27 eV, which makes the least direct gap 5.26 eV, as in HSE06. The band gap in HSE06 is 5.21 eV, and without phonons nothing is absorbed between the two.", "The transition across r²SCAN's least direct gap, at Γ, is weak: its Kane energy 2|p|²/m is 0.07 eV, as a mean over polarisations (0.00 along a, 0.20 along b and 0.00 along c). The first transition at that point whose mean Kane energy is 1 eV or more lies 1.35 eV higher.", "The polarisations' onsets lie close together: their spread, from where one reaches 1 per μm to where all do, is 0.04 eV.", "Up to 12 eV, the mean ε₂, smoothed, has peaks of 3.9 at 6.7 eV, 6.1 at 9.4 eV and 5.4 at 10.2 eV."]}, "run_times": {"this_property": ["HSE06 single point (32 atoms, 16 k-points): 22 s on 16 vCPUs (AMD EPYC).", "r²SCAN single point with independent-particle optics, 2 runs (32 atoms, 48 k-points): 43 s (1 k-point for the optics, 91 empty bands) and 9.8 min (122 empty bands) on 4 vCPUs (AMD EPYC).", "Together these used 48 vCPU-minutes."]}}